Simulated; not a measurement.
{"formula": "ZnSc4N3", "space_group": "P6_3/mmc", "property": "optical response and colour of a metal", "method": {"name": "r²SCAN", "program": "dft", "known_error": "In our tests on 21 metals, its reflectance near 633 nm missed the measured one by 4 percentage points in the median, but by 19 to 28 in copper, TiN and AuAl₂, and in an earlier test by 38 in VN."}, "notes": ["The spectrum is that of independent particles, without local fields or spin–orbit coupling. The free electrons' damping isn't calculated, but taken as 0.1 eV. The transitions between bands are smeared by 0.1 eV, and their lifetimes, which would smooth peaks and dips, are left out.", "A reflectance is a flat surface's at normal incidence, and the colour is that of its mirror reflection in daylight. They and ε are means over polarisations. The film is free-standing and has that mean ε, and the sunlight is AM1.5G. The sphere is far smaller than the wavelength, and a value for a range is a mean over photon energy. The dip is the lowest clear local minimum from 390 to 750 nm, and its place is only rough.", "These are the figures of the magnetic order that is given, and can change much with that order. The plasma energy and colour can be far off if the moments are false.", "The lowest plasmon is taken as the first energy at which ε₁ rises through zero with an ε₂ under 2, or under 5 if that zero is sharp. The strongest peak of energy loss can lie far higher."], "caution": "The crystal's structure or ground state is in some doubt; see the notes after the results.", "values": {"unscreened_plasma_energy_of_free_electrons_eV": 3.05, "least_unscreened_plasma_energy_over_polarisations_eV": 1.25, "polarisation_of_plasmon_and_onset": "across c", "lowest_plasmon_eV": 1.92, "interband_onset_eV": null, "width_of_clear_window_above_plasmon_eV": 0.0, "reflectance_percent": {"450 nm": 26, "550 nm": 22, "633 nm": 25, "650 nm": 33}, "permittivity_at_633_nm": {"ε1": -0.24, "ε2": 3.5}, "dip_in_reflectance": {"wavelength_nm": 570, "reflectance_percent": 20}, "interband_ε2": {"0.5 eV": 35, "0.75 eV": 18, "1 eV": 28, "1.25 eV": 19, "1.5 eV": 11, "2 eV": 3.4, "3 eV": 5.4, "5 eV": 6.5}, "plasmonic_quality_−ε1/ε2_at_633_nm": 0.07, "colour_CIELAB": {"L*": 55, "a*": 0, "b*": -5, "C*": 5}, "sunlight_absorbed_by_an_opaque_piece_percent": 52, "daylight_through_a_10_nm_film_percent": 63, "width_of_hyperbolic_range_eV": 0.0, "absorption_of_a_small_sphere_in_water_um2_per_um3": {"400 to 700 nm": 22, "700 to 1350 nm": 12}, "mean_interband_ε2_from_800_to_2500_nm": 21}, "structure": {"cell": {"a": 3.19, "c": 24.659}, "sites": [["Zn", "2c", "1/3", "2/3", 0.25], ["Sc", "4e", 0, 0, 0.1547], ["Sc", "4f", "1/3", "2/3", 0.0514], ["N", "2a", 0, 0, 0], ["N", "4f", "1/3", "2/3", 0.6071]], "relaxed_in": "r²SCAN", "starting_structure": "a calculated one from the Open Quantum Materials Database"}, "ground_state": {"method": "r²SCAN", "program": "dft", "energy_above_hull_meV_per_atom": 68, "magnetic_order": "ferromagnetic", "kind_of_order_is_decided_in_this_method": false}, "notes_on_the_results": {"notes": ["The free electrons' plasma energy is 3.05 eV (3.6 across c and 1.2 along c). The plasmon is given for light polarised across c, where the crystal conducts best. With the transitions between bands, the lowest plasmon lies at 1.92 eV, where that polarisation's ε₁ rises through zero and ε₂, with the free electrons' part, is 2.2. With such a loss a zero counts only if its width is under a fifth of its energy, and this one's width is 0.21 eV, which depends on the assumed damping. By axis, the lowest plasmons are: 1.92 eV across c and none under 8 eV (a zero at 0.15 eV is too damped) along c.", "Up to 8 eV, the mean ε₂ of the transitions between bands has local peaks of 28 at 1.0 eV, 7.2 at 5.4 eV and 6.8 at 7.0 eV. For light polarised across c, the ε₂ of the transitions between bands is already over 1 at 0.3 eV, the lowest energy that is looked at, so no onset is given. It is over 1 at the plasmon, so no clear window, in which it would stay under 1, opens there.", "At 633 nm, by axis, ε is 0.72 + 2.3i across c and −2.2 + 5.8i along c. Depending on the polarisation, it reflects 15% across c and 44% along c, a contrast of 28 points by the unrounded values.", "Between 0.5 and 5 eV, a small sphere of it in water absorbs with its most prominent peak at 1.80 eV, where its cross-section for each volume is 49 μm² per μm³ and ε is −2.7 + 2.8i for the polarisation that absorbs most. The sphere's plasmon needs ε₁ near −3.5 and a small ε₂.", "From 0.3 eV, the lowest energy that is looked at, to 1.38 eV, ε₁ is negative for one polarisation and positive for another, and that is the widest of several such stretches. But to count as hyperbolic it has to be larger in size than ε₂ in both, and no such range is 0.05 eV wide. Within that stretch it comes nearest at 0.76 eV, where ε is −16 + 19i across c and 18 + 22i along c.", "The remaining notes are on the crystal's structure and ground state.", "DFT often gives a metal weak moments that the real one lacks, so this one's may not be real."]}, "run_times": {"this_property": ["r²SCAN single point with independent-particle optics (16 atoms, 512 k-points, 108 empty bands, spin-polarised): 48 min on 16 vCPUs (AMD EPYC)."]}}